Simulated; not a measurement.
{"formula": "Ca4MnTa3N8", "space_group": "R-3m", "property": "electric field gradients and quadrupole couplings", "method": {"name": "r²SCAN", "program": "dft", "known_error": "In our tests on 74 crystals, none a known magnet or with a U, 83 quadrupole couplings lay typically 10% from the measured ones, but small ones can be far off, and in four salts with nearly degenerate d orbitals Fe's Mössbauer splittings were mostly 1.6 to 3 times too large."}, "notes": ["The gradients are for atoms at rest. Vzz is the tensor's principal value of largest size. A coupling is the size of eQVzz/h, for the isotope's tabulated quadrupole moment Q (Stone, IAEA, INDC(NDS)-0833, 2021). A site's number counts its element's sites in the structure's order.", "Spin–orbit coupling is left out, which can move the gradients at and beside Ta. In our tests it moved some heavy elements' by next to nothing, and Bi's in Bi₂Se₃ by over half.", "The gradients are those of the magnetic state, whose order, uneven filling of the orbitals or slight distortion can give a site a gradient or an asymmetry that the structure's symmetry forbids. Where it makes a site's atoms differ, the largest is given. An NQR line leaves out the hyperfine field of that order, which would split it.", "The remaining notes are on the crystal's structure and ground state.", "r²SCAN can give a metal moments that are too large, or that the real one lacks, and can choose the wrong order."], "caution": "Some of these results are doubtful; see the notes after them.", "structure": {"cell": {"a": 6.384, "c": 16.479}, "sites": [["Ca", "3a", 0, 0, 0], ["Ca", "9e", 0.5, 0, 0], ["Mn", "3b", 0, 0, 0.5], ["Ta", "9d", 0.5, 0, 0.5], ["N", "6c", 0, 0, 0.2376], ["N", "18h", 0.1589, 0.8411, 0.097]], "relaxed_in": "r²SCAN", "starting_structure": "a calculated one from the Alexandria database"}, "values": {"sites": {"Ca1": {"Vzz_1e21_V_per_m2": -3.55, "asymmetry": 0.0, "isotope": "43Ca", "quadrupole_coupling_size_MHz": 3.5, "highest_NQR_line_MHz": 0.751}, "Ca2": {"Vzz_1e21_V_per_m2": -2.7, "asymmetry": 0.11, "isotope": "43Ca", "quadrupole_coupling_size_MHz": 2.66, "highest_NQR_line_MHz": 0.57}, "Mn": {"Vzz_1e21_V_per_m2": 2.6, "asymmetry": 0.0, "Vzz_axis": "along c", "isotope": "55Mn", "quadrupole_coupling_size_MHz": 20.8, "highest_NQR_line_MHz": 6.24}, "Ta": {"Vzz_1e21_V_per_m2": 13.5, "asymmetry": 0.06, "isotope": "181Ta", "quadrupole_coupling_size_MHz": 1036, "highest_NQR_line_MHz": 222}, "N1": {"Vzz_1e21_V_per_m2": -0.73, "asymmetry": 0.01, "isotope": "14N", "quadrupole_coupling_size_MHz": 0.362, "highest_NQR_line_MHz": 0.273}, "N2": {"Vzz_1e21_V_per_m2": 0.51, "asymmetry": 0.9, "isotope": "14N", "quadrupole_coupling_size_MHz": 0.252, "highest_NQR_line_MHz": 0.246}}}, "ground_state": {"method": "r²SCAN", "program": "dft", "energy_above_hull_meV_per_atom": 40, "magnetic_order": "ferromagnetic"}, "notes_on_the_results": {"notes": ["By Löwdin's projections, Mn's d orbitals hold 5.31 electrons, and dxy + dx²−y² − (dxz + dyz)/2 − dz² is +0.06, with z along the axis of Vzz. These counts move charge from anions to cations, so they compare only between sites with like neighbours, and to about 0.03 electron. A positive imbalance makes Vzz more positive, but uneven p orbitals, which aren't counted, often outweigh it.", "At Ca1, Ca2, Ta, N1 and N2, a coarser mesh of k-points may change the gradient by up to a quarter, or by 0.04 × 10²¹ V/m² where it is small.", "Where the asymmetry is near 1, Vzz's sign and axis say little.", "The remaining notes are on the crystal's structure and ground state.", "Without a U, r²SCAN may turn an insulating nitride with moments into a metal: in our tests HSE06 opened a gap of over 0.3 eV in 12 of 40 such metals."]}, "run_times": {"this_property": ["r²SCAN single point with electric field gradients, 2 runs (16 atoms, spin-polarised): 61 s (8×8×8 k-mesh) and 2.0 min (10×10×10 k-mesh) on 16 vCPUs (AMD EPYC).", "r²SCAN single point (16 atoms, 1,188 k-points, spin-polarised): 2.5 min on 16 vCPUs (AMD EPYC).", "Together these used 88 vCPU-minutes."]}}